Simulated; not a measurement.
{"formula": "LaCoIn4", "space_group": "Pmma", "property": "Bader charges", "method": {"name": "r²SCAN, with Bader's analysis of the density", "program": "our DFT code", "known_error": "In our tests on over 100 crystals, our DFT code's and VASP's mean charges of an element differed by 0.01 e in the median, and by about 0.3 e at most, in perchlorates, where our DFT code's match a calculation with all the electrons."}, "notes": ["Sites are numbered by element in the order of the structure's list, and are given only where an element's atoms differ by 0.05 e or more.", "A Bader charge is not an oxidation state: in a salt it's usually smaller, and in an alloy it also counts how the atoms share the space.", "Our own script averages the atoms' charges, and gives any maximum of the density on a bond between two like atoms of a non-metal or metalloid to those atoms.", "Electrons between the atoms, as in an electride, count as an atom's unless the density has a maximum there.", "The remaining notes are on the crystal's structure and ground state.", "r²SCAN puts the magnetic metals Cr, Fe and Co too low in energy beside many of their compounds, so one that has been made can seem unstable, most of all where that element is among its competing phases."], "caution": "The crystal's structure or ground state is in some doubt; see the notes after the results.", "values": {"mean_charges_e": {"La": 1.34, "Co": -0.56, "In": -0.2}, "charges_of_unlike_sites_e": {"In1": 0.01, "In2": -0.22, "In3": -0.28}, "mean_basin_volumes_Å3": {"La": 24.6, "Co": 16.4, "In": 23.9}}, "structure": {"cell": {"a": 8.389, "b": 4.391, "c": 7.423}, "sites": [["La", "2e", 0.25, 0, 0.3925], ["Co", "2e", 0.25, 0, 0.805], ["In", "2a", 0, 0, 0], ["In", "2f", 0.25, 0.5, 0.0574], ["In", "4j", 0.0697, 0.5, 0.6903]], "relaxed_in": "r²SCAN", "starting_structure": "a calculated one from the Alexandria database"}, "ground_state": {"method": "r²SCAN", "program": "our DFT code", "energy_above_hull_meV_per_atom": 75, "magnetic_order": "antiferromagnetic"}, "notes_on_the_results": {"notes": ["The remaining notes are on the crystal's structure and ground state.", "Another structure of this formula, one built by analogy with a form of LaNiIn₄, in space group Cmcm, lies 35 meV per atom below the crystal.", "Only some starts reach its moments, and DFT often gives such a metal moments that the real one lacks, so this one's may not be real."]}, "run_times": {"this_property": ["Our DFT code, r²SCAN single point with Bader charges (12 atoms, 320 k-points, spin-polarised): 83 s on 16 vCPUs (Intel Xeon)."]}}